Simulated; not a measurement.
{"step": "CH2NH* → CH2N* + H*", "face": "hexagonal MoSi₂(10-11)", "about": "Part of a network of reactions for the thermal atomic layer deposition of MoSi2 on itself. The slab was cut from the crystal at rev-vdW-DF2's lattice (a = 4.612, c = 6.600 Å), and is 6.8 Å thick, with its lowest 45% of atoms held and Si outermost. In rev-vdW-DF2 it had the lowest surface energy, by only 0.7%, of 24 endings of 6 low-index faces that aren't polar, each in its smallest cell, at chemical potentials midway between those of the film's equilibria with its two neighbouring solids. In rev-vdW-DF2's tests of this slab with Cl, CO and an adatom, a finer k-mesh than the energies' moved an energy of adsorption by up to 0.02 eV (1.5%), a wider cell (where the site was the same) by 0.02 eV (1.3%), and more held layers by 0.03 eV (2.0%), where the percentages are of those energies' mean size. The solid MoSi2 of a cycle's reactions is the usual form, against which this one's static energy is +0.028 eV an atom in rev-vdW-DF2. The film is taken to be this form of the crystal, though it may grow in another, or be amorphous.", "method": "Plane-wave PAW DFT in our DFT code. rev-vdW-DF2 made the structures and vibrations, from starts that learned potentials proposed, and r²SCAN+rVV10, optB88-vdW and RPBE are single points on those structures. optB88-vdW is close kin to rev-vdW-DF2, so their agreement shows little, and RPBE has no dispersion, so it binds large fragments too weakly. A star marks what is adsorbed. Each fragment is alone in its cell on a clean face, where a film that grows is crowded and rough. Energies are electronic, with no zero-point energy unless they say so. The slab is Mo18Si42, with its lowest 27 atoms held, in a cell of 1.07 nm² by 22.5 Å, with a dipole correction. Its k-mesh is 2×2 shifted for structures and 3×3 for energies, which are extrapolated from a Gaussian smearing of 0.2 eV. Each energy had a search for lower electronic states. rev-vdW-DF2's also tested for a magnet, and the other methods have spin only where it found one. Wavenumbers are with the slab held still, so by the reduced mass the stretch of a bond to one of its atoms is too low, by up to about half where that atom is much the lighter. Reactants and products are each at their lowest found, and apart, from runs that aren't among those timed here. Free molecules and solids were relaxed in rev-vdW-DF2 too, in cells and meshes of their own, and each method has one cutoff for them and the slab. Atoms count as bonded within 1.22 times the sum of their covalent radii plus 0.1 Å, and hollows of different stacking aren't told apart.", "search": "The learned potential PET-MAD began 18 scans and 40 guesses with the bonds half made, and refined the lowest, which it also tried at 24 other places. Another learned potential climbed from 32 copies of the lowest tops. DFT tried 3 of the lowest paths, and a lower one may exist. Moves between sites and conformers are taken to be faster than the step. One calculator jumped between all these structures, which is the likely cause of any warning on its trajectory's energy.", "known_errors": ["Against 15 barriers of small molecules on Ru, Rh, Ir and NiAl, derived from measurements (three are those of functionals that match molecular beams, one of them RPBE), the mean absolute error was 0.41 eV (46% of the mean size) in rev-vdW-DF2, 0.50 (55%) in r²SCAN+rVV10, 0.35 (39%) in optB88-vdW and 0.16 (18%) in RPBE. On average rev-vdW-DF2 put the 7 from the gas 0.56 eV (77%) too low, the 5 splittings on the surface 0.29 eV (31%) too low and the 3 recombinations 0.28 eV (22%) too high. In rev-vdW-DF2, 29 differences between them of over 0.2 eV (0.87 on average) were 58% off, and 86% had the right sign. So rev-vdW-DF2 missed our pass mark (0.2 eV and 25%, with differences under 50% off and 85% right in sign). RPBE met it. Trends between faces are barely tested. No measured case had a halogen, a precursor or a large ligand, or was on Mo or a silicide.", "A random 162 steps were searched again on PET-MAD alone, about three times as hard and from another seed. In rev-vdW-DF2 its top was over 0.1 eV lower (about 14% of a typical barrier) in 24, and that much higher in 11. Only 10 of the lower ones were converged saddles that lead to the products, and those were at most 0.5 eV lower.", "As a test of the program alone, VASP made r²SCAN+rVV10 single points on the same structures for 1099 steps of smaller fragments without spin. Its barriers differed from our DFT code's by a mean 0.004 eV (0.6% of their mean size), and by at most 0.03."], "outcome": "The top is a saddle that was converged on DFT's forces, with a negative curvature along its mode. DFT relaxations from its two sides gave the structures before and after it. Those could stop at 0.05 eV/Å, so either may be a shelf and no true minimum.", "top_above_the_reactants_eV": {"rev-vdW-DF2": 1.26, "r²SCAN+rVV10": 1.41, "optB88-vdW": 1.33, "RPBE": 1.38, "range": "0.15 eV, 11% of their mean size (0.15 eV without RPBE)"}, "top_above_the_free_molecule_eV": {"rev-vdW-DF2": -0.87, "r²SCAN+rVV10": -0.96, "optB88-vdW": -0.77, "RPBE": 0.05, "range": "1.01 eV, 152% of their mean size (0.19 eV without RPBE)", "signs": "differ, but only by RPBE's"}, "reaction_energy_eV": {"rev-vdW-DF2": 0.13, "r²SCAN+rVV10": 0.12, "optB88-vdW": 0.11, "RPBE": 0.37, "range": "0.26 eV, 142% of their mean size (0.02 eV without RPBE)", "signs": "agree"}, "rates": {"about": "By transition-state theory, at kT/h over the highest in free energy of the top and the two sides, with no tunnelling, diffusion or count of equivalent paths. Where two fragments meet, a constant is per site, and is to be multiplied by both coverages. The adsorbate's atoms vibrate harmonically on a rigid slab, with imaginary modes and those under 50 cm⁻¹ raised to that, which understates the entropy of what is loosely bound.", "°C": [200, 300, 400], "forward": {"rev-vdW-DF2_zero_point_change_to_the_top_eV": -0.25, "rev-vdW-DF2_prefactor_over_the_top_at_300_°C_per_s": "2.5e+13", "log10_rate_constant_per_s": {"rev-vdW-DF2": [2.5, 4.5, 6.0], "r²SCAN+rVV10": [0.9, 3.2, 4.8], "optB88-vdW": [1.8, 3.9, 5.4], "RPBE": [1.3, 3.5, 5.1], "range": [1.6, 1.3, 1.2], "range_without_RPBE": [1.6, 1.3, 1.2]}}, "backward": {"rev-vdW-DF2_zero_point_change_to_the_top_eV": -0.12, "rev-vdW-DF2_prefactor_over_the_top_at_300_°C_per_s": "3.6e+13", "log10_rate_constant_per_s": {"rev-vdW-DF2": [2.6, 4.7, 6.1], "r²SCAN+rVV10": [0.9, 3.2, 4.8], "optB88-vdW": [1.7, 3.8, 5.4], "RPBE": [3.9, 5.7, 7.0], "range": [3.0, 2.5, 2.2], "range_without_RPBE": [1.7, 1.5, 1.3]}}, "from_the_gas": {"about": "Of an ideal gas that is trapped at every collision, and then either leaves or takes this step, on 15 sites a nm².", "collisions_per_site_and_s_at_10_Pa": [15000.0, 14000.0, 13000.0], "log10_chance_per_collision": {"rev-vdW-DF2": [0.0, 0.0, 0.0], "r²SCAN+rVV10": [0.0, 0.0, 0.0], "optB88-vdW": [0.0, 0.0, 0.0], "RPBE": [-3.6, -3.7, -3.7], "range": [3.6, 3.7, 3.7], "range_without_RPBE": [0.0, 0.0, 0.0]}}}, "in_rev-vdW-DF2": {"apart": {"CH2NH*": "C to 1 Si; N to 1 Mo and 1 Si", "CH2N*": "C to 1 Si; N to 1 Mo and 2 Si", "H*": "H to 1 Mo and 1 Si"}, "along_the_path": {"before": {"eV_against_the_top_on_the_structures_mesh": -1.04, "parting_N4–H5_Å": 1.03, "bonded": "C to 1 Mo; N to 1 Mo and 1 Si"}, "top": {"eV_against_the_top_on_the_structures_mesh": 0.0, "parting_N4–H5_Å": 1.56, "bonded": "C to 1 Mo; N to 1 Mo and 1 Si; H to 1 Mo"}, "after": {"eV_against_the_top_on_the_structures_mesh": -0.62, "parting_N4–H5_Å": 2.69, "bonded": "C to 1 Mo; N to 1 Mo and 1 Si; H to 1 Mo and 1 Si"}}, "at_the_top": {"bonds_to_the_slab_Å": {"C1–Mo(s)": [2.38], "N4–Si(s)": [1.78], "N4–Mo(s)": [2.22], "H5–Mo(s)": [2.14]}, "own_bonds_Å": {"C1–H2": 1.1, "C1–H3": 1.1, "C1–N4": 1.36}, "bader_charge_e": -1.08, "bader_charges_e": {"C1": 0.31, "H2": 0.05, "H3": 0.04, "N4": -1.5, "H5": 0.01}, "work_function_eV": {"clean": 5.07, "with_it": 4.7}, "d_band_centre_of_the_bonded_atoms_when_clean_eV": -0.19, "largest_move_of_a_slab_atom_Å": 0.46, "wavenumbers_cm-1": "1330i 143 267 313 421 466 502 684 914 964 1118 1256 1435 2954 3041", "structure_Å": "C1 0.00 0.00 1.22; H2 -0.65 0.75 1.68; H3 0.95 -0.19 1.73; N4 -0.56 -1.04 0.56; H5 0.36 -2.19 0.04; Mo(s) 0.24 0.13 -1.14; Si(s) -2.26 -1.34 0.08; Mo(s) 1.61 -2.70 -1.62"}}, "notes": ["No barrier was sought between the gas and its adsorbed state."], "run_times": ["a search for a fragment's poses with the learned potential PET-MAD (65 atoms): 170 s on 16 vCPUs (Intel Xeon).", "a search for a step's saddles with the learned potential PET-MAD (65 atoms): 571 s on 16 vCPUs (AMD EPYC).", "rev-vdW-DF2 search for a saddle and its ends in our DFT code, with the learned potential PET-MAD choosing the steps (65 atoms): 431 s on 16 vCPUs (Intel Xeon).", "rev-vdW-DF2 relaxation of a slab in our DFT code (60 atoms): 35 s on 16 vCPUs (Intel Xeon).", "rev-vdW-DF2 single point on a slab in our DFT code, with a search for lower electronic states, 3 runs (60 to 65 atoms): 17 to 366 s each on 16 vCPUs (AMD EPYC, Intel Xeon).", "r²SCAN+rVV10 single point on a slab in our DFT code, with a search for lower electronic states, 2 runs (60 to 65 atoms): 61 to 158 s each on 16 vCPUs (AMD EPYC, Intel Xeon).", "optB88-vdW single point on a slab in our DFT code, with a search for lower electronic states, 2 runs (60 to 65 atoms): 31 to 101 s each on 16 vCPUs (AMD EPYC, Intel Xeon).", "RPBE single point on a slab in our DFT code, with a search for lower electronic states, 2 runs (60 to 65 atoms): 34 to 53 s each on 16 vCPUs (Intel Xeon).", "searches for saddles and their ends with a learned potential, and not DFT (65 atoms): 18 s on one shared H100.", "rev-vdW-DF2 force constants of an adsorbate by finite differences in our DFT code (65 atoms): 270 s on 16 vCPUs (AMD EPYC)."]}